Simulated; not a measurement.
{"formula": "C16H14I2N2", "space_group": "P2_1/c", "property": "refractive index and optical absorption", "method": {"name": "r²SCAN+rVV10 by independent particles, moved to HSE06's gap, without excitons, local fields, phonons or spin–orbit coupling", "program": "dft", "known_error": "In our tests on three crystals of molecules or rare-gas atoms the refractive index was 6 to 9% too high, partly because their relaxed cells are denser than the measured ones."}, "notes": ["Local fields, which are strong in a molecule or a molecular ion, would lower the index most along its bonds, and can halve the birefringence. If p, d or f levels of I form a band edge, spin–orbit coupling mixes them, which can brighten a weak or forbidden transition, though not one that parity forbids.", "The onsets rest on HSE06's gap, which is too narrow in such crystals, and leave out excitons, which lower a real edge and so take back much of that error, or reverse it. In our two tests, that gap lay 0.3 and 0.4 eV above the measured edge of absorption.", "Coordinates of k are in the reciprocal axes of the conventional cell.", "The remaining notes are on the crystal's structure and ground state.", "In a crystal of molecules, the gap in r²SCAN+rVV10 was typically 35 to 45% narrower than by G₀W₀ in our tests."], "caution": "Some of these results are doubtful; see the notes after them.", "values": {"refractive_index_at_long_wavelengths": 1.87, "electronic_permittivity": 3.49, "refractive_index_at_589_nm": 1.94, "refractive_index_at_589_nm_by_polarisation": {"along b": 1.85, "nearly perpendicular to the bc plane": 1.88, "at 9° from c": 2.07}, "birefringence_at_long_wavelengths": 0.209, "birefringence_at_589_nm": 0.222, "abbe_number": 17, "onset_of_direct_absorption_at_1_per_μm_eV": 4.0, "onset_above_band_gap_eV": 0.11, "onset_of_direct_absorption_at_10_per_μm_eV": 4.05, "direct_absorption_at_589_nm_per_μm": 0, "efficiency_of_an_ideal_solar_cell_0.5_μm_thick_by_direct_absorption_percent": 0.0}, "structure": {"cell": {"a": 12.008, "b": 4.559, "c": 14.465, "beta": 94.99}, "sites": [["C", "4e", 0.0513, 0.0738, 0.0255], ["C", "4e", 0.175, 0.7379, 0.6093], ["C", "4e", 0.2641, 0.5433, 0.1221], ["C", "4e", 0.2935, 0.0949, 0.7074], ["C", "4e", 0.3233, 0.0337, 0.5464], ["C", "4e", 0.3778, 0.1946, 0.2158], ["C", "4e", 0.4089, 0.2368, 0.555], ["C", "4e", 0.4361, 0.1259, 0.1398], ["H", "4e", 0.0304, 0.1482, 0.0943], ["H", "4e", 0.073, 0.2669, 0.9856], ["H", "4e", 0.1352, 0.6721, 0.6716], ["H", "4e", 0.3003, -0.0731, 0.4806], ["H", "4e", 0.398, 0.0832, 0.2813], ["H", "4e", 0.4542, 0.2119, -0.0045], ["H", "4e", 0.5022, 0.536, 0.6476], ["N", "4e", 0.1437, 0.6294, 0.5302], ["I", "4e", 0.2197, 0.5143, 0.3304]], "relaxed_in": "r²SCAN+rVV10", "starting_structure": "a measured one from the Crystallography Open Database"}, "ground_state": {"method": "r²SCAN+rVV10", "program": "dft", "energy_above_hull_meV_per_atom": 288, "magnetic_order": "none"}, "notes_on_the_results": {"notes": ["Every transition is moved up by 0.83 eV, which makes the least direct gap 3.95 eV, as in HSE06. The band gap in HSE06 is 3.89 eV, and without phonons nothing is absorbed between the two.", "The transition across r²SCAN+rVV10's least direct gap, at a point near k = (0.22, 0, −0.5), is weak: its Kane energy 2|p|²/m is 0.04 eV, as a mean over polarisations. The first transition at that point whose mean Kane energy is 1 eV or more lies 0.87 eV higher. But absorption is strong just above that gap, so the transition across the least direct gap doesn't describe the edge.", "The polarisations' onsets lie close together: their spread, from where one reaches 1 per μm to where all do, is 0.06 eV.", "Up to 11 eV, the mean ε₂, smoothed by 0.1 eV, has peaks of 3.2 at 4.6 eV, 4.5 at 5.9 eV, 3.7 at 8.1 eV and 2.6 at 10.1 eV.", "Spin–orbit coupling, which is left out, narrows the least direct gap by 0.11 eV, and may move the onsets by as much."]}, "run_times": {"this_property": ["HSE06 single point with band energies (68 atoms, 8 k-points, bands at 8 k-points): 32 s on 32 vCPUs (Intel Xeon).", "r²SCAN+rVV10 single point with independent-particle optics (68 atoms, 24 k-points, 12-point k-mesh for the optics, 302 bands, k·p interpolation between the k-points): 78 s on 16 vCPUs (Intel Xeon).", "r²SCAN+rVV10 single point with independent-particle optics (68 atoms, 24 k-points, 1 k-point for the optics, 100 empty bands): 53 s on 16 vCPUs (Intel Xeon).", "Together these used 52 vCPU-minutes."]}}